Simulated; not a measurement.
{"formula": "AlPO4", "space_group": "C222_1", "property": "Pockels effect", "method": {"name": "r²SCAN perturbation theory for χ⁽²⁾, the Raman tensors, the Born charges and the vibrations at Γ, in a clamped cell at 0 K and at low optical frequency", "program": "The DFT code for χ⁽²⁾, the Raman tensors and the refractive indices for the vibrations, the Born charges and the clamped permittivity for the crystal's structure, with our own scripts for combining those by Veithen, Gonze and Ghosez's formula", "known_error": "In our tests on ten bulk crystals with gaps over 1.5 eV in r²SCAN, a main entry was typically 16% from the measured one and 0.6 to 1.3 times it, but three or four times off against films of AlN and GaN, and other entries were rougher."}, "notes": ["r is in Voigt's notation, with x, y and z along a, b and c. Symmetry gives the entries that aren't listed, and all change sign in the inverted crystal.", "Each largest value is over all polarisations of the light and directions of the field. The field's sense, which isn't given, is the one that makes r positive, and its parts' signs follow that.", "A field E changes the refractive index n by −n³rE/2.", "A direction in square brackets is a lattice vector's.", "The remaining notes are on the crystal's structure and ground state.", "The gap in r²SCAN is typically 20 to 30% too narrow, by our tests."], "caution": "The crystal's structure or ground state is in some doubt; see the notes after the results.", "structure": {"cell": {"a": 7.096, "b": 7.111, "c": 6.996}, "sites": [["Al", "4a", 0.1974, 0, 0], ["P", "4b", 0, 0.3043, 0.25], ["O", "8c", 0.0541, 0.1828, 0.0784], ["O", "8c", 0.1662, 0.4286, 0.3067]], "relaxed_in": "r²SCAN", "starting_structure": "a calculated one from the Materials Project"}, "values": {"largest_r_pm_per_V": 0.3, "largest_n3r_pm_per_V": 0.96, "largest_n3r_over_the_permittivity_along_the_field_pm_per_V": 0.25, "of_the_largest_r": {"light_polarised": "along [011]", "field": "along a", "electrons_part_pm_per_V": 0.09, "ions_part_pm_per_V": 0.21, "clamped_permittivity_along_the_field": 3.86, "vibrations_that_give_most": [{"frequency_cm-1": 443, "part_pm_per_V": 0.31, "kinetic_energy": "52% on O and 42% on Al"}, {"frequency_cm-1": 1111, "part_pm_per_V": -0.21, "kinetic_energy": "68% on O and 31% on P"}]}, "r_pm_per_V": {"r41": -0.3, "r52": -0.2, "r63": -0.04}, "electrons_parts_pm_per_V": {"r41": -0.09, "r52": -0.09, "r63": -0.09}, "ions_parts_pm_per_V": {"r41": -0.21, "r52": -0.11, "r63": 0.05}, "refractive_indices_for_light_polarised": {"along a": 1.47, "along b": 1.47, "along c": 1.467}}, "measured": ["Measured on AlPO4 (berlinite, P3121): refractive index 1.5161 (single crystal, at 1000 nm, in the basal plane).", "Measured on AlPO4 (rhombohedral): refractive index 1.5116 (single crystal, at 2000 nm, along c, 298 K).", "Measured on AlPO4 (P3221): refractive index 1.5235 (at 589 nm, in the basal plane, mineralogical optical data).", "Measured on AlPO4 (quartz type, P3121): refractive index 1.53 (at 589 nm, along c).", "Measured on AlPO4 (phase not stated): refractive index 1.5088 (single crystal, at 1600 nm, in the basal plane, 298 K).", "Measured on AlPO4 (P3121): refractive index 1.53 (powder, at 589 nm, along c, grain immersion in white light)."], "ground_state": {"method": "r²SCAN", "program": "dft", "energy_above_hull_meV_per_atom": 8, "magnetic_order": "none"}, "notes_on_the_results": {"notes": ["The electrons' response keeps r²SCAN's own gap, which is about 6.3 eV on its k-mesh, though a mesh can miss the band edges. The cell is clamped, as above its acoustic resonances, so the part that a piezoelectric strain adds is left out.", "The product n³r is largest for about the same light and field as r.", "The ratio of n³r to the clamped permittivity along the field is largest for about the same light and field as r.", "The structure was relaxed with older ones. The vibrations and the Born charges have the older ones too.", "The remaining notes are on the crystal's structure and ground state.", "The crystal lies 8 meV per atom above another structure of this formula, a measured one (COD 9010367) in space group P3_121."]}, "run_times": {"this_property": ["r²SCAN DFPT Γ-point phonons, permittivity and Born charges with their ground state (12 atoms, 72 k-points, further k-points of its own for the field's response): 13 s on 16 vCPUs (AMD EPYC).", "r²SCAN DFPT Raman tensors and χ⁽²⁾ with their ground state (12 atoms, 3×3×3 k-mesh, further k-points of its own for the field's response): 19 s on 16 vCPUs (Intel Xeon).", "Together these used 8.6 vCPU-minutes."]}}